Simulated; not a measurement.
{"material": "amorphous Ta₇₃Ti₁₉Zr₈ oxide", "family": "amorphous high-κ oxides", "design": {"base": "Ta", "second": "Ti", "second_percent": 19, "third": "Zr", "third_percent": 8, "fourth": null, "fourth_percent": 0, "nitrogen": 0}, "nominal_atomic_percent": {"O": 70.28, "Ta": 21.69, "Ti": 5.65, "Zr": 2.38}, "method": "One cell of this glass, which learned potentials quenched from the melt and DFT then relaxed. One cell's values scatter about the glass's. Springs kept the hot anions from pairing. So fast a quench leaves more disorder than a real glass has, and the composition may really crystallise or unmix. VASP then calculated the cells in r²SCAN+rVV10 at one k-point, without spin. A cell counts as relaxed if no force is over 0.15 eV/Å. A learned potential proposes how the ions follow a strain or a field, and directions in which it slides are pinned. That can leave one cell's modulus a fifth too high. The moduli are Voigt's averages, an upper bound. Neighbours are counted within 1.32 times the cation's usual distance to its three nearest anions, and their means are over the cations. The mean bond length averages each kind of bond's median. The formation energy is from the elements' crystals and molecules, whose runs had their own cutoff and k-meshes, with no correction. The electrons' responses are plain r²SCAN's. The spectrum is of independent electrons on a finer mesh, with the empty bands raised by HSE06's shift. Tauc's line is fitted where α is 30,000 to 200,000 per cm, and no gap is given where it ends well below the cells' lowest transitions. The index is at 633 nm, from ε∞ in a finite field, with that spectrum's dispersion.", "check_against_measurements": {"summary": "Against measurements on dense films and bulk glasses of oxides and oxynitrides, this method's mean error, and its root-mean-square error in a change, were: density 1% low and 5% (45 cases); Young's modulus 18% low and 21% (29 cases); index 1% high and 3% (34 cases); dielectric constant κ 3% low and 37% (76 cases); Tauc gap 13% low and 23% (31 cases, and 1 with no value). Over amorphous materials of all sorts, they were 1% high and 2% for 50 bond lengths, and 1% high and 13% for 53 coordination numbers. No formation energy or thermal conductivity was compared.", "properties": {"density": {"bar": "met", "least_change_taken_as_resolved": "12%"}, "Young's modulus": {"bar": "missed, with an error in a change of 21% (23% among films), against a bar of 11% and 64% for predicting no change", "least_change_taken_as_resolved": "26%"}, "refractive index": {"bar": "missed, with an error in a change of 4.1% among films, against a bar of 3.5% and 19% for predicting no change", "least_change_taken_as_resolved": "7%"}, "dielectric constant κ": {"bar": "missed, with an error in a change of 37% (45% among films), against a bar of 15% and 90% for predicting no change", "least_change_taken_as_resolved": "57%"}, "Tauc gap": {"bar": "missed, with an error in a change of 23%, against a bar of 9% and 39% for predicting no change", "least_change_taken_as_resolved": "26%"}, "mean bond length": {"bar": "missed, with an error in a change of 2.7% among films, against a bar of 2% and 22% for predicting no change", "least_change_taken_as_resolved": "4%"}, "mean coordination number": {"bar": "missed, with an error in a change of 13% (15% among films), against a bar of 10% and 69% for predicting no change", "least_change_taken_as_resolved": "17%"}}}, "atoms_in_the_cell": {"O": 71, "Ta": 22, "Ti": 6, "Zr": 2}, "density_g_per_cm3": 6.891, "youngs_modulus_gpa": 73.564, "mean_coordination": 5.633, "mean_bond_length_angstrom": 1.956, "formation_energy_ev_per_atom": -3.094, "static_dielectric_constant": 19.687, "refractive_index": 2.151, "tauc_gap_ev": 4.58, "bulk_modulus_gpa": 60.392, "shear_modulus_gpa": 28.36, "electronic_dielectric_constant": 4.426, "hse06_gap_between_levels_at_gamma_ev": 4.408, "failures": [], "structure_from_the_learned_potential": {"cubic_cell_side_angstrom": 11.108, "positions_angstrom": {"O": [[1.868, 2.151, 3.525], [8.512, 3.526, 6.263], [8.287, 10.066, 4.561], [5.325, 4.614, 1.461], [4.974, 9.089, 6.546], [2.664, 8.84, 10.945], [1.253, 10.99, 0.124], [3.107, 11.082, 2.794], [10.578, 3.791, 3.463], [10.042, 1.042, 10.58], [1.982, 3.997, 8.465], [2.471, 9.718, 5.407], [6.747, 6.316, 10.649], [9.705, 7.136, 7.18], [5.299, 9.086, 3.983], [2.348, 6.672, 7.132], [2.352, 2.209, 0.762], [10.824, 1.634, 1.935], [3.768, 7.089, 5.157], [9.217, 1.034, 6.695], [0.977, 8.931, 2.239], [10.038, 9.738, 0.667], [7.73, 7.956, 8.707], [2.783, 5.502, 10.463], [10.423, 9.844, 7.052], [1.309, 6.136, 4.369], [0.795, 7.039, 0.659], [10.95, 5.659, 9.774], [7.483, 9.257, 11.098], [1.403, 5.032, 2.004], [3.014, 7.291, 2.632], [0.355, 0.304, 4.655], [2.888, 9.251, 8.303], [10.391, 8.922, 4.675], [6.186, 0.364, 5.188], [3.075, 1.371, 5.745], [7.916, 3.736, 11.007], [8.264, 0.843, 1.612], [7.789, 6.052, 1.882], [5.417, 7.801, 1.619], [8.903, 1.36, 4.349], [10.559, 4.553, 6.951], [7.264, 9.996, 7.231], [8.08, 8.489, 2.474], [5.409, 4.793, 9.202], [5.391, 2.628, 10.635], [0.022, 8.565, 9.605], [7.463, 7.924, 5.225], [8.114, 3.544, 2.726], [6.055, 3.216, 4.735], [9.608, 2.846, 8.948], [7.057, 5.786, 6.878], [3.772, 2.001, 8.321], [0.757, 1.976, 7.164], [5.678, 5.844, 3.688], [6.503, 2.086, 7.697], [4.84, 6.937, 8.013], [4.788, 2.272, 2.389], [8.442, 5.291, 8.852], [9.982, 4.936, 0.908], [8.939, 5.87, 4.638], [10.252, 6.88, 2.878], [4.235, 0.14, 11.013], [5.368, 8.683, 9.85], [1.614, 3.881, 5.54], [3.412, 4.467, 3.889], [8.868, 10.094, 9.244], [7.039, 0.436, 10.01], [0.338, 3.391, 10.761], [3.747, 4.409, 6.715], [5.119, 10.781, 8.61]], "Ta": [[6.171, 4.345, 10.975], [3.254, 8.505, 6.637], [10.111, 2.688, 7.203], [0.786, 9.17, 0.32], [1.079, 7.064, 2.627], [9.539, 4.392, 10.087], [4.689, 7.421, 3.414], [6.822, 9.798, 9.087], [9.878, 10.684, 5.382], [9.24, 5.12, 2.661], [6.502, 9.619, 5.454], [8.747, 10.974, 0.079], [7.136, 7.693, 1.051], [2.511, 2.849, 7.099], [5.436, 1.5, 9.064], [6.561, 6.41, 8.564], [1.098, 5.169, 0.046], [5.111, 4.006, 3.343], [9.795, 8.675, 8.35], [3.669, 1.149, 1.402], [8.947, 5.515, 6.487], [2.232, 0.376, 4.469]], "Ti": [[1.32, 3.817, 3.656], [9.18, 2.035, 2.741], [0.478, 1.599, 0.36], [3.849, 9.657, 9.891], [8.898, 8.065, 4.078], [2.611, 5.593, 5.558]], "Zr": [[7.222, 1.95, 5.749], [3.447, 5.448, 8.533]]}}, "structure_relaxed_by_dft": {"cubic_cell_side_angstrom": 11.042, "positions_angstrom": {"O": [[1.87, 2.16, 3.495], [8.473, 3.484, 6.18], [8.278, 10.009, 4.487], [5.245, 4.665, 1.501], [5.008, 9.017, 6.505], [2.673, 8.76, 10.889], [1.265, 10.936, 0.048], [3.206, 0.079, 2.649], [10.489, 3.747, 3.427], [9.989, 1.043, 10.51], [1.927, 3.948, 8.435], [2.558, 9.657, 5.315], [6.698, 6.261, 10.566], [9.639, 7.113, 7.101], [5.277, 9.033, 3.94], [2.299, 6.63, 7.081], [2.375, 2.26, 0.76], [10.782, 1.619, 1.922], [3.766, 7.022, 5.135], [9.103, 1.002, 6.668], [0.988, 8.909, 2.236], [9.982, 9.675, 0.667], [7.68, 7.899, 8.625], [2.734, 5.491, 10.433], [10.425, 9.824, 6.993], [1.269, 6.061, 4.344], [0.754, 7.019, 0.657], [10.791, 5.651, 9.732], [7.459, 9.209, 11.0], [1.379, 5.009, 1.994], [2.982, 7.234, 2.626], [0.456, 0.255, 4.593], [2.869, 9.212, 8.229], [10.377, 8.857, 4.634], [6.173, 0.385, 5.087], [3.102, 1.378, 5.687], [7.802, 3.675, 10.952], [8.188, 0.841, 1.639], [7.722, 6.008, 1.834], [5.35, 7.755, 1.567], [8.993, 1.32, 4.326], [10.486, 4.519, 6.966], [7.291, 9.962, 7.153], [7.988, 8.45, 2.451], [5.313, 4.739, 9.175], [5.201, 2.574, 10.759], [0.063, 8.525, 9.524], [7.45, 7.871, 5.197], [7.989, 3.522, 2.786], [5.996, 3.223, 4.869], [9.486, 2.781, 8.887], [6.972, 5.746, 6.806], [3.669, 1.924, 8.345], [0.742, 1.897, 7.106], [5.745, 5.85, 3.707], [6.399, 2.108, 7.777], [4.757, 6.893, 7.948], [4.854, 2.322, 2.446], [8.34, 5.21, 8.75], [9.905, 4.858, 0.92], [8.879, 5.809, 4.603], [10.159, 6.843, 2.843], [4.244, 0.181, 10.808], [5.357, 8.611, 9.778], [1.586, 3.832, 5.513], [3.422, 4.469, 3.903], [8.838, 10.057, 9.184], [6.988, 0.445, 9.986], [0.291, 3.363, 10.654], [3.704, 4.357, 6.7], [5.126, 10.698, 8.493]], "Ta": [[6.065, 4.335, 10.955], [3.279, 8.43, 6.573], [10.045, 2.651, 7.154], [0.786, 9.118, 0.313], [1.058, 7.03, 2.626], [9.438, 4.317, 10.037], [4.681, 7.367, 3.373], [6.806, 9.739, 9.005], [9.873, 10.65, 5.309], [9.136, 5.076, 2.682], [6.503, 9.577, 5.391], [8.684, 10.928, 0.092], [7.081, 7.651, 1.017], [2.477, 2.783, 7.062], [5.318, 1.444, 9.132], [6.484, 6.359, 8.502], [1.033, 5.141, 0.053], [5.147, 4.007, 3.416], [9.765, 8.654, 8.27], [3.802, 1.283, 1.283], [8.873, 5.481, 6.47], [2.322, 0.376, 4.356]], "Ti": [[1.3, 3.81, 3.631], [9.136, 2.03, 2.736], [0.506, 1.588, 0.348], [3.817, 9.567, 9.8], [8.871, 8.025, 4.037], [2.593, 5.538, 5.531]], "Zr": [[7.128, 1.919, 5.882], [3.358, 5.415, 8.5]]}}, "run_times": ["melt and quench on the learned potential PET-MAD-S 1.6 (with VASP's single points, to correct its pressure), 6 runs (101 atoms): 7,822 to 9,617 s each on 4 vCPUs (AMD EPYC).", "r²SCAN+rVV10 relaxation in VASP, 6 runs (101 atoms): 589 to 2,087 s each on 16 vCPUs (AMD EPYC, Intel Xeon).", "r²SCAN response to a field in VASP, 4 runs (101 atoms): 1,432 to 3,598 s each on 16 vCPUs (AMD EPYC, Intel Xeon).", "r²SCAN+rVV10 force constants in VASP, 4 runs (101 atoms): 653 to 1,995 s each on 16 vCPUs (AMD EPYC, Intel Xeon).", "r²SCAN+rVV10 elastic constants in VASP, 6 runs (101 atoms): 1,262 to 1,666 s each on 16 vCPUs (AMD EPYC, Intel Xeon).", "HSE06 levels in VASP, 4 runs (101 atoms): 252 to 424 s each on 16 vCPUs (AMD EPYC, Intel Xeon).", "r²SCAN optical spectrum in VASP, 4 runs (101 atoms): 786 to 1,135 s each on 16 vCPUs (AMD EPYC)."]}